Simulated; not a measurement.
{"series": "Permittivity and gap: rock-salt MgO with 1 Al for Mg in 16 formula units, made neutral, in the lowest arrangement found, stress-free", "what_changes": "what makes it neutral", "about": "These values are gathered from the members' own records, and the series may have further members that aren't given here. A pair of members is compared in the methods that have both. The methods disagree on it if two put it in opposite orders, each by more than any stated margin, and it's otherwise too close to tell if one is within that margin. Signs are counted likewise. A percentage is null where the mean size is within the margin. Agreement between methods doesn't show that they're right.", "quantities": [{"quantity": "1000 over the mean static permittivity", "methods_and_checks": ["DFT in VASP at 0 K, in small ordered cells, from structures that the learned potential PET-MAD proposed. Each functional has its own relaxations. Of the checks against measurements that bear on such cells, r²SCAN+rVV10 passed 2 and missed 1, as the members' records say. It missed the check of changes with doping and alloying. A doped cell is one arrangement in one shape of cell, either of which can decide the sign of a change. Measured films of about Mg₁₃Be₃O₁₆ have a permittivity of 18 (Lee and others), nearly twice MgO's, which this method misses: r²SCAN+rVV10 gives about 9.6, against MgO's 9.5."], "members": [{"member": "1 Li for Mg", "r²SCAN+rVV10": 99.1, "PBEsol": 92.1, "LDA": 98.9}, {"member": "1 N for O", "r²SCAN+rVV10": 93.1, "PBEsol": 86.9, "LDA": 94.1}], "agreement": {"margin": 0.8, "all methods": {"on_each_member's_sign": {"agree": 2, "disagree": 0}, "on_each_pair's_order": {"agree": 1, "disagree": 0}}, "PBEsol against r²SCAN+rVV10": {"on_each_member's_sign": {"agree": 2, "disagree": 0}, "on_each_pair's_order": {"agree": 1, "disagree": 0}, "mean_difference": -6.6, "mean_absolute_difference_as_percent_of_the_mean_size": 6.9, "mean_absolute_difference_in_changes_between_members_as_percent_of_their_mean_size": 13.3}, "LDA against r²SCAN+rVV10": {"on_each_member's_sign": {"agree": 2, "disagree": 0}, "on_each_pair's_order": {"agree": 1, "disagree": 0}, "mean_difference": 0.4, "mean_absolute_difference_as_percent_of_the_mean_size": 0.6, "mean_absolute_difference_in_changes_between_members_as_percent_of_their_mean_size": 20.0}}}, {"quantity": "the permittivity between fields of ±1 MV/cm along the most polarisable axis", "methods_and_checks": ["DFT in VASP at 0 K, in small ordered cells, from structures that the learned potential PET-MAD proposed. Each functional has its own relaxations. For such cells it has no check against measurements. A doped cell is one arrangement in one shape of cell, either of which can decide the sign of a change."], "members": [{"member": "1 Li for Mg", "r²SCAN+rVV10": 10.1, "PBEsol": 10.9, "LDA": 10.1}, {"member": "1 N for O", "r²SCAN+rVV10": 10.8, "PBEsol": 11.6, "LDA": 10.7}], "agreement": {"margin": 0.3, "all methods": {"on_each_member's_sign": {"agree": 2, "disagree": 0}, "on_each_pair's_order": {"agree": 1, "disagree": 0}}, "PBEsol against r²SCAN+rVV10": {"on_each_member's_sign": {"agree": 2, "disagree": 0}, "on_each_pair's_order": {"agree": 1, "disagree": 0}, "mean_difference": 0.8, "mean_absolute_difference_as_percent_of_the_mean_size": 7.7, "mean_absolute_difference_in_changes_between_members_as_percent_of_their_mean_size": 0.0}, "LDA against r²SCAN+rVV10": {"on_each_member's_sign": {"agree": 2, "disagree": 0}, "on_each_pair's_order": {"agree": 1, "disagree": 0}, "mean_difference": -0.05, "mean_absolute_difference_as_percent_of_the_mean_size": 0.5, "mean_absolute_difference_in_changes_between_members_as_percent_of_their_mean_size": 14.3}}}, {"quantity": "the gap, in eV", "methods_and_checks": ["DFT in VASP at 0 K, in small ordered cells, from structures that the learned potential PET-MAD proposed. Each functional has its own relaxations, but for the hybrids and any G₀W₀, which are on the r²SCAN+rVV10 structures. Of the checks against measurements that bear on such cells, HSE06 passed 1 and missed none, as the members' records say. A doped cell is one arrangement in one shape of cell, either of which can decide the sign of a change."], "members": [{"member": "1 Li for Mg", "r²SCAN+rVV10": 5.9, "PBEsol": 4.8, "LDA": 5.2, "HSE06": 6.82, "dielectric-dependent hybrid": 8.26}, {"member": "1 N for O", "r²SCAN+rVV10": 4.51, "PBEsol": 3.57, "LDA": 3.9, "HSE06": 5.36, "dielectric-dependent hybrid": 6.62}], "agreement": {"margin": 0.02, "all methods": {"on_each_member's_sign": {"agree": 2, "disagree": 0}, "on_each_pair's_order": {"agree": 1, "disagree": 0}}, "PBEsol against r²SCAN+rVV10": {"on_each_member's_sign": {"agree": 2, "disagree": 0}, "on_each_pair's_order": {"agree": 1, "disagree": 0}, "mean_difference": -1.02, "mean_absolute_difference_as_percent_of_the_mean_size": 19.6, "mean_absolute_difference_in_changes_between_members_as_percent_of_their_mean_size": 11.5}, "LDA against r²SCAN+rVV10": {"on_each_member's_sign": {"agree": 2, "disagree": 0}, "on_each_pair's_order": {"agree": 1, "disagree": 0}, "mean_difference": -0.655, "mean_absolute_difference_as_percent_of_the_mean_size": 12.6, "mean_absolute_difference_in_changes_between_members_as_percent_of_their_mean_size": 6.5}, "HSE06 against r²SCAN+rVV10": {"on_each_member's_sign": {"agree": 2, "disagree": 0}, "on_each_pair's_order": {"agree": 1, "disagree": 0}, "mean_difference": 0.885, "mean_absolute_difference_as_percent_of_the_mean_size": 17.0, "mean_absolute_difference_in_changes_between_members_as_percent_of_their_mean_size": 5.0}, "dielectric-dependent hybrid against r²SCAN+rVV10": {"on_each_member's_sign": {"agree": 2, "disagree": 0}, "on_each_pair's_order": {"agree": 1, "disagree": 0}, "mean_difference": 2.23, "mean_absolute_difference_as_percent_of_the_mean_size": 42.9, "mean_absolute_difference_in_changes_between_members_as_percent_of_their_mean_size": 18.0}}}]}